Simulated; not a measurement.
{"formula": "ThAu2Ge2", "space_group": "I4/mmm", "property": "Raman spectrum", "method": {"name": "harmonic modes at Γ, from force constants by perturbation theory in r²SCAN", "program": "The DFT code, with our own scripts for the modes and their symmetries", "known_error": "In our tests on 8 metals, half of 23 measured Raman lines were met within 2.1%, but three were 13 to 15% off; none of those crystals had an imaginary mode at Γ."}, "notes": ["Only a few kinds of bond are examined in naming a mode's motion, so it may also stretch others.", "The lines' areas aren't calculated.", "A negative frequency is an imaginary one.", "The k-points can move a metal's low modes far: in our tests a denser mesh raised one by half in one metal, and made a large imaginary one real in another.", "The vibrations are calculated without spin–orbit coupling, which can shift them with such heavy atoms."], "caution": "Some of these results are doubtful; see the notes after them.", "structure": {"cell": {"a": 4.454, "c": 10.298}, "sites": [["Th", "2a", 0, 0, 0], ["Au", "4d", 0, 0.5, 0.25], ["Ge", "4e", 0, 0, 0.3831]], "relaxed_in": "r²SCAN", "starting_structure": "a calculated one from the Materials Project"}, "values": {"lines_allowed_by_symmetry": 4, "strongest_line_cm-1": null, "strongest_line_percent_of_area": null, "strongest_line_efficiency_1e-9_per_cm_per_sr": null, "total_efficiency_1e-9_per_cm_per_sr": null, "lines": [{"frequency_cm-1": -48, "symmetry": "Eg", "kinetic_energy_and_motion": "Au 64%, Ge 36%"}, {"frequency_cm-1": 52, "symmetry": "B1g", "kinetic_energy_and_motion": "Au 100%"}, {"frequency_cm-1": 176, "symmetry": "Eg", "kinetic_energy_and_motion": "Ge 64%, Au 36%"}, {"frequency_cm-1": 273, "symmetry": "A1g", "kinetic_energy_and_motion": "Ge 100%; stretches Ge–Ge"}], "optical_modes_by_where_symmetry_allows_them": {"Raman": "A1g + B1g + 2Eg", "infrared": "2A2u + 2Eu"}}, "ground_state": {"method": "r²SCAN", "program": "dft", "energy_above_hull_meV_per_atom": 72, "magnetic_order": "none"}, "notes_on_the_results": {"notes": ["In r²SCAN the crystal has no gap, so any laser would be in resonance.", "An imaginary frequency means that in r²SCAN the crystal would distort along that vibration. Moving the atoms along the vibration at 48i cm⁻¹ would lower the space group to C2/m, or further, depending on how its components are combined.", "Its harmonic spectrum, by frozen waves, has a mode of 46i cm⁻¹ at Γ, so the crystal may distort at 0 K, and all of this is for the undistorted structure."]}, "run_times": {"this_property": ["r²SCAN DFPT Γ-point phonons with their ground state (5 atoms, 864 k-points): 3.2 min on 16 vCPUs (Intel Xeon)."]}}